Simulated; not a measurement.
{"formula": "C6H10O", "space_group": "P2_12_12_1", "property": "refractive index and optical absorption", "method": {"name": "r²SCAN+rVV10 by independent particles, moved to HSE06's gap, without excitons, local fields, phonons or spin–orbit coupling", "program": "dft", "known_error": "In our tests on three crystals of molecules or rare-gas atoms the refractive index was 6 to 9% too high, partly because their relaxed cells are denser than the measured ones."}, "notes": ["The onsets rest on HSE06's gap, which is too narrow in such crystals, and leave out excitons, which lower a real edge and so take back much of that error, or reverse it. In our two tests, that gap lay 0.3 and 0.4 eV above the measured edge of absorption.", "The remaining notes are on the crystal's structure and ground state.", "In a crystal of molecules, the gap in r²SCAN+rVV10 was typically 35 to 45% narrower than by G₀W₀ in our tests."], "structure": {"cell": {"a": 5.166, "b": 6.993, "c": 14.673}, "sites": [["C", "4a", -0.032, 0.1717, 0.4091], ["C", "4a", 0.0591, 0.3141, 0.1106], ["C", "4a", 0.1006, 0.4845, 0.0465], ["C", "4a", 0.2381, 0.9981, 0.7973], ["C", "4a", 0.2126, 0.8164, 0.349], ["C", "4a", 0.2212, 0.177, 0.3586], ["H", "4a", 0.0952, 0.1797, 0.0747], ["H", "4a", 0.0415, -0.0048, 0.7696], ["H", "4a", 0.0295, 0.9717, 0.5123], ["H", "4a", 0.1266, 0.8196, 0.9107], ["H", "4a", 0.1449, 0.1994, 0.9039], ["H", "4a", 0.2015, 0.3204, 0.1659], ["H", "4a", 0.1328, 0.0084, 0.2383], ["H", "4a", 0.2983, 0.4927, 0.0203], ["H", "4a", 0.239, 0.6941, 0.3034], ["H", "4a", 0.266, 0.6884, 0.8211], ["O", "4a", 0.1714, 0.8121, 0.0849]], "relaxed_in": "r²SCAN+rVV10", "starting_structure": "a measured one from the Crystallography Open Database"}, "values": {"refractive_index_at_long_wavelengths": 1.6, "electronic_permittivity": 2.55, "refractive_index_at_589_nm": 1.61, "refractive_index_at_589_nm_by_polarisation": {"along a": 1.62, "along b": 1.64, "along c": 1.57}, "birefringence_at_long_wavelengths": 0.064, "birefringence_at_589_nm": 0.068, "abbe_number": 63, "onset_of_direct_absorption_at_1_per_μm_eV": 5.53, "onset_above_band_gap_eV": 0.13, "onset_of_direct_absorption_at_10_per_μm_eV": 7.6, "direct_absorption_at_589_nm_per_μm": 0, "efficiency_of_an_ideal_solar_cell_0.5_μm_thick_by_direct_absorption_percent": 0.0}, "ground_state": {"method": "r²SCAN+rVV10", "program": "dft", "energy_above_hull_meV_per_atom": 100, "magnetic_order": "none"}, "notes_on_the_results": {"notes": ["Every transition is moved up by 1.35 eV, which makes the least direct gap 5.47 eV, as in HSE06. The band gap in HSE06 is 5.40 eV, and without phonons nothing is absorbed between the two.", "The transition across r²SCAN+rVV10's least direct gap, at Γ, is weak: its Kane energy 2|p|²/m is 0.01 eV, as a mean over polarisations (0.04 along a, 0.00 along b and 0.00 along c). That is summed over the 2 transitions within about 0.03 eV of the lowest. The first transition at that point whose mean Kane energy is 1 eV or more lies 2.25 eV higher.", "The polarisations' onsets lie close together: their spread, from where one reaches 1 per μm to where all do, is 0.05 eV.", "Up to 12 eV, the mean ε₂, smoothed by 0.1 eV, has peaks of 0.38 at 5.7 eV, 2.0 at 7.8 eV, 1.6 at 8.8 eV and 2.1 at 10.3 eV.", "The remaining notes are on the crystal's structure and ground state.", "Its volume ends 8% smaller than in the measured structure from which it began. The calculation leaves out thermal and zero-point expansion."]}, "run_times": {"this_property": ["HSE06 single point with band energies (68 atoms, 18 k-points, bands at 6 k-points): 36 s on 16 vCPUs (AMD EPYC).", "r²SCAN+rVV10 single point with independent-particle optics (68 atoms, 32 k-points, 224 bands, k·p interpolation between the k-points): 48 s on 16 vCPUs (AMD EPYC).", "r²SCAN+rVV10 single point with independent-particle optics (68 atoms, 32 k-points, 1 k-point for the optics, 96 empty bands): 34 s on 16 vCPUs (AMD EPYC).", "Together these used 31 vCPU-minutes."]}}